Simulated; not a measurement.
{"formula": "LaMgAgGa", "space_group": "F-43m", "property": "orbital make-up of the electronic states", "method": {"name": "r²SCAN, with Löwdin's projections of the states", "program": "our DFT code", "known_error": "In our tests on 61 crystals, our DFT code and VASP agreed within 0.05 eV on a centre and 1 point on a share nine times in ten, but another choice of orbitals often changes a share by 10 to 60% of itself, and typically moves a centre by 0.1 eV, or by 0.3 for an early metal's d and 0.7 for a metal's p."}, "notes": ["Our DFT code projects the states on free atoms' orbitals, made orthogonal by Löwdin's method, and our own script averages over energy, so counts and shares are approximate.", "A shell's centre is the mean energy of the middle 80% of its filled states, over all its element's atoms, and its marks are the means around their 10% and 90% points. Its count includes its share of the bonds, so a formally empty shell has one too.", "Energies are from the Fermi level, and states are counted down to −12 eV, or −17 for La 5d, Ga 4s and Ga 4p. A shell may have gaps between its marks, so its centre is a mean and needn't be a level. Weight in a distant band can pull a mark far out, and the centre too.", "Densities of states are of both spins, and are converged to about 5%, except beside narrow peaks and in dips. Those at the Fermi level are averaged over about 0.1 eV, so beside a steep edge they take in its tail.", "The rest of the states lies in shells that aren't named, such as most elements' outer s, or in no orbital, as between the atoms. Most metals' empty p shells aren't projected on, so their neighbours' counts and shares take in part of that weight.", "The d shell of La is wide enough to take in part of the neighbours' states, so its weight in the filled states and at the Fermi level can be too high.", "The f shell of La is empty in the free atom, so its count is mixed in from other states, and its weight in the filled states and at the Fermi level depends much on the projection."], "values": {"filled_shells": {"La 5d": {"electrons_per_atom": 2.7, "centre_eV": -2.27, "lower_mark_eV": -5.8, "upper_mark_eV": -0.6}, "La 4f": {"electrons_per_atom": 0.2, "centre_eV": -1.74, "lower_mark_eV": -5.2, "upper_mark_eV": -0.2}, "Ag 4d": {"electrons_per_atom": 9.8, "centre_eV": -5.14, "lower_mark_eV": -5.4, "upper_mark_eV": -4.7}, "Ga 4s": {"electrons_per_atom": 1.3, "centre_eV": -6.04, "lower_mark_eV": -7.0, "upper_mark_eV": -3.4}, "Ga 4p": {"electrons_per_atom": 2.5, "centre_eV": -1.83, "lower_mark_eV": -4.2, "upper_mark_eV": -0.5}}, "states_at_the_fermi_level_per_eV_per_atom": 0.41, "mean_states_per_eV_per_atom_in_ranges_from_the_fermi_level": {"−1.5 to 0 eV": 0.53, "−0.3 to 0 eV": 0.34, "0 to 0.3 eV": 0.51, "0 to 1.5 eV": 0.49}, "shares_at_the_fermi_level_percent": {"La 5d": 41, "Ga 4p": 30, "La 4f": 6, "Ag 4d": 3, "Ga 4s": 1, "the rest": 18}, "states_at_the_fermi_level_per_eV_per_atom_of_its_element": {"La 5d": 0.67, "La 4f": 0.1, "Ag 4d": 0.042, "Ga 4s": 0.024, "Ga 4p": 0.49}}, "structure": {"cell": {"a": 7.168}, "sites": [["La", "4a", 0, 0, 0], ["Mg", "4b", 0.5, 0.5, 0.5], ["Ag", "4c", 0.25, 0.25, 0.25], ["Ga", "4d", 0.75, 0.75, 0.75]], "relaxed_in": "r²SCAN", "starting_structure": "a calculated one from the Alexandria database"}, "ground_state": {"method": "r²SCAN", "program": "our DFT code", "energy_above_hull_meV_per_atom": 64, "magnetic_order": "none"}, "notes_on_the_results": {"notes": ["Within 1.5 eV of the Fermi level the density of states, per eV and atom and averaged over about 0.1 eV, is highest (1.09) at −1.05 eV. It stays above half of that from −1.28 to −0.83 eV. Within 1.5 eV of the Fermi level it is lowest (0.26) at +0.60 eV."]}, "run_times": {"this_property": ["Our DFT code, r²SCAN single point with density of states (4 atoms, 9×9×9 k-mesh, 16×16×16 k-mesh for the density of states): 17 s on 4 vCPUs (AMD EPYC)."]}}